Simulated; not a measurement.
{"formula": "TiSn3O8", "space_group": "Immm", "property": "lattice thermal conductivity", "of": {"temperature_K": 300}, "method": {"name": "the phonons' Boltzmann equation with three-phonon, four-phonon and isotope scattering, and wave-like tunnelling between branches, on forces from r²SCAN", "program": "The DFT code, phono3py 4.13 and FourPhonon 1.3, with our own scripts for the force constants", "known_error": "In our test of r²SCAN near 300 K on 44 crystals that are bonded in three dimensions, it lay typically 13% above single crystals' measured values and 50% above polycrystals', and one in ten was off by a factor of 2."}, "notes": ["The conductivity is the ordered model's. Scattering by disorder is left out, so the disordered alloy's may be several times lower, above all where it mixes unlike masses.", "The conductivity is a mean over directions, for the perfect lattice as it is at 0 K, whether or not that survives to this temperature.", "The force constants were fitted to the forces in 118 randomly displaced supercells, with Born charges found by perturbation theory with r²SCAN.", "The strongest bonds set the cubic forces' share, which says little of a loosely held atom.", "The carriers' medians are weighted by the heat that each mode carries, and that of the free path needn't be the product of the other two. These medians follow whichever modes still carry the heat, so more scattering can raise them.", "Branches are counted from the lowest at each wavevector.", "The phonons' mesh has 686 wavevectors, and a listed mode's share of the heat is that of all its equivalent wavevectors together. The modes nearest Γ also stand for the longer waves that the mesh misses, so their shares, and those of the lowest frequencies, depend on the mesh.", "Tunnelling between branches is in the conductivity, and is left out of the shares of the heat and of the medians. Tunnelling isn't calculated again for any figure in grains, with one isotope or without four-phonon scattering.", "The grains' walls are taken to scatter every phonon.", "Wavevectors q are in the reciprocal axes of the conventional cell.", "The values leave out spin–orbit coupling.", "The remaining notes are on the crystal's structure and ground state.", "The gap in r²SCAN is typically 20 to 30% too narrow, by our tests."], "values": {"conductivity_W_per_m_K": 21, "conductivity_by_axis_W_per_m_K": {"a": 26, "b": 20, "c": 18}, "isotopically_pure_conductivity_W_per_m_K": 22, "conductivity_in_100_nm_grains_W_per_m_K": 13, "lattice_thermal_diffusivity_mm2_per_s": 8.1, "isochoric_heat_capacity_MJ_per_m3_K": 2.64, "heat_carriers": {"median_free_path_nm": 54, "median_speed_km_per_s": 3.7, "median_lifetime_ps": 13, "percent_of_heat_capacity_that_carries_half_the_heat": 1.6}, "frequency_below_which_heat_is_carried_cm-1": {"50%": 90, "90%": 216}, "percent_of_heat_by_frequency_cm-1": {"0 to 50": 20, "50 to 100": 36, "100 to 150": 19, "150 to 200": 13, "200 to 250": 4, "250 to 300": 3, "over 300": 5}, "percent_of_heat_by_branch": {"1": 28, "2": 22, "3": 16, "4": 3, "5": 9, "6": 5, "7 to 36": 17}, "modes_that_carry_the_most_heat": [{"branch": 3, "at": "q = (1/7, 0, 0)", "equivalent_wavevectors": 2, "frequency_cm-1": 63, "speed_km_per_s": 8.2, "lifetime_ps": 61, "percent_of_heat": 3.2}, {"branch": 2, "at": "q = (0, 1/7, 0)", "equivalent_wavevectors": 2, "frequency_cm-1": 30, "speed_km_per_s": 4.1, "lifetime_ps": 180, "percent_of_heat": 2.1}, {"branch": 2, "at": "q = (1/7, 0, 0)", "equivalent_wavevectors": 2, "frequency_cm-1": 31, "speed_km_per_s": 4.0, "lifetime_ps": 170, "percent_of_heat": 2.1}, {"branch": 3, "at": "q = (1/7, 1/7, 1/7)", "equivalent_wavevectors": 8, "frequency_cm-1": 90, "speed_km_per_s": 6.8, "lifetime_ps": 19, "percent_of_heat": 2.0}, {"branch": 2, "at": "q = (0, 0, 1/7)", "equivalent_wavevectors": 2, "frequency_cm-1": 28, "speed_km_per_s": 3.8, "lifetime_ps": 180, "percent_of_heat": 1.9}, {"branch": 1, "at": "q = (1/7, 0, 1/7)", "equivalent_wavevectors": 4, "frequency_cm-1": 36, "speed_km_per_s": 3.6, "lifetime_ps": 100, "percent_of_heat": 1.7}, {"branch": 3, "at": "q = (1/7, 0, 1/7)", "equivalent_wavevectors": 4, "frequency_cm-1": 80, "speed_km_per_s": 7.3, "lifetime_ps": 24, "percent_of_heat": 1.6}, {"branch": 3, "at": "q = (1/7, 1/7, 0)", "equivalent_wavevectors": 4, "frequency_cm-1": 82, "speed_km_per_s": 7.5, "lifetime_ps": 22, "percent_of_heat": 1.6}], "heat_capacity_weighted_anharmonic_linewidth_percent_of_frequency": 1.4, "cubic_forces_at_classical_thermal_displacements_percent_of_harmonic": 14, "four_phonon_percent_of_heat_carrying_phonons_scattering": 4, "tunnelling_percent_of_conductivity": 2}, "structure": {"cell": {"a": 6.291, "b": 6.669, "c": 6.681}, "sites": [["Ti", "2a", 0, 0, 0], ["Sn", "2b", 0, 0.5, 0.5], ["Sn", "4f", 0.2492, 0.5, 0], ["O", "4g", 0, 0.2997, 0], ["O", "4h", 0, 0.1964, 0.5], ["O", "8m", 0.2392, 0, 0.1906]], "relaxed_in": "r²SCAN", "starting_structure": "an ordered model of a disordered alloy, made by putting other elements into a structure from the Materials Project or the Crystallography Open Database and relaxing it with the learned potential PET-OMat"}, "ground_state": {"method": "r²SCAN", "program": "dft", "energy_above_hull_meV_per_atom": 28, "magnetic_order": "none"}, "notes_on_the_results": {"notes": ["The conductivity would be 4% higher without four-phonon scattering, and 2% higher in the relaxation-time approximation.", "Our own correction for the longest sound waves, which phono3py's mesh samples poorly, gives 12% of the conductivity.", "A separate calculation of its harmonic spectrum, by frozen waves, found no imaginary mode at its own wavevectors."]}, "run_times": {"this_property": ["Drawing of randomly displaced supercells: 2 s on 4 vCPUs (AMD EPYC).", "r²SCAN single point, 72 runs: from 11 s (36 atoms, 2×2×2 k-mesh) to 25 s (60 atoms, 6 k-points) on 4 vCPUs, summing to 23 min.", "r²SCAN single point, 50 runs: from 6 s (48 atoms, 12 k-points) to 14 s (60 atoms, 2×2×2 k-mesh) on 16 vCPUs (AMD EPYC), summing to 7.9 min.", "r²SCAN DFPT permittivity and Born charges with their ground state (12 atoms, 108 k-points, 108-point k-mesh for the density and further k-points of its own for the field's response): 11 s on 16 vCPUs (AMD EPYC).", "phono3py and FourPhonon, phonon Boltzmann transport with three-phonon scattering and randomly sampled four-phonon processes, after a fit of force constants to given forces (12 atoms, 686 three-phonon q-points): 3.1 min on 16 vCPUs (Intel Xeon).", "Together these used 4.5 vCPU-hours."]}}